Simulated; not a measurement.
{"formula": "CrAm2O4", "space_group": "I4/mmm", "property": "band gap", "method": {"name": "HSE06, without phonons or spin–orbit coupling", "program": "our DFT code", "known_error": "We have no test on such magnets, and in our tests on four magnetic dioxides of actinides HSE06 missed the measured gap by 0.3 eV on average."}, "notes": ["Whether the gap is direct is judged in the zone of the magnetic cell, which is twice as large as the crystal's primitive cell and folds its bands.", "With americium this gap may depend on the code: in our one test, of its diiodide, VASP's was 0.4 eV narrower than our DFT code's.", "HSE06 can hold up moments and open a false gap in a compound that is really a metal, as many with one d electron or a mixed valence are.", "HSE06 with spin–orbit coupling isn't set up here for magnets.", "Spin–orbit coupling, which is left out, splits a partly filled f shell, and may change this gap markedly.", "The remaining notes are on the crystal's structure and ground state.", "Nearly all the compounds of Am from which the hull is built are copies of like elements' compounds, so a missing competing phase is likelier than usual.", "A partly filled 5f shell has several states in r²SCAN, and a calculation can end in one that is up to 0.1 eV per atom above the lowest, with another gap and another ranking of the magnetic orders. In our tests against measurement, r²SCAN bound trivalent americium too weakly, by about 0.8 eV for each Am atom, and tetravalent by 0.4. So it can make americium divalent where it really isn't.", "The ground state's moments on americium are the spins alone, without the orbital moments that spin–orbit coupling brings. In trivalent americium, the usual kind, the orbital moment cancels the spin, so americium may really have no moment.", "r²SCAN puts the filled 5f levels of americium too high and the empty ones too low, which can close a gap.", "r²SCAN+U can choose the wrong magnetic order, or give one to a crystal that really has none."], "caution": "The crystal's structure or ground state is in some doubt; see the notes after the results.", "values": {"band_gap_eV": 0.72, "gap_type": "direct", "least_direct_gap_eV": 0.72, "band_gap_with_spin_orbit_eV": null, "sizes_of_the_largest_moments_within_atomic_spheres_μB": {"Am": 5.72, "Cr": 2.35}}, "structure": {"cell": {"a": 3.868, "c": 12.095}, "sites": [["Cr", "2a", 0, 0, 0], ["Am", "4e", 0, 0, 0.3596], ["O", "4c", 0, 0.5, 0], ["O", "4e", 0, 0, 0.1676]], "relaxed_in": "r²SCAN+U (U = 1 eV on Cr)", "starting_structure": "a guess, made by putting other elements into another crystal's structure, with its cell estimated from like compounds, by learned potentials and a fit to DFT's volumes"}, "ground_state": {"method": "r²SCAN+U", "program": "our DFT code", "energy_above_hull_meV_per_atom": 27, "band_gap_eV": 0.0, "band_gap_with_spin_orbit_eV": 0.0, "magnetic_order": "antiferromagnetic", "kind_of_order_is_decided_in_this_method": false}, "notes_on_the_results": {"notes": ["The structure was relaxed as a metal's, since r²SCAN+U leaves it no gap.", "The remaining notes are on the crystal's structure and ground state.", "The lowest calculated mixture of competing phases rests on the fitted energy of Cr, with which that metal's compounds are usually off by 0.1 eV for each of its atoms, and seldom by over 0.3. Alloys and other metal-rich compounds of Cr are left out in r²SCAN+U, and one of them might lower the mixture.", "The magnetic order is undecided, since the lowest states are too close to rank with confidence.", "In its magnetic order, a distortion strains the crystal by up to 0.5%, which is averaged out in the structure that is given.", "The crystal comes out as a metal with its U, which suits insulators: a U favours moments, and an order of charges or orbitals that would open a gap can be missed.", "Spin–orbit coupling takes the ground state's density of states at the Fermi level from 0.14 to 1.63 per eV per atom. So large a change may come from a sharp peak, and is then unreliable."]}, "run_times": {"this_property": ["Our DFT code, HSE06 single point with band energies, 3 runs (14 atoms, 90 k-points, bands at 4 k-points, spin-polarised): 3.0 to 8.3 min each on 16 vCPUs, summing to 16 min.", "Our DFT code, PBEsol+U single point, 2 runs (14 atoms, 3×3×3 k-mesh, spin-polarised): 24 to 28 s each on 4 vCPUs (Intel Xeon).", "Our DFT code, PBEsol+U search for the lowest filling of the orbitals (14 atoms, 3×3×3 k-mesh, spin-polarised, light settings): 2.1 min on 4 vCPUs (Intel Xeon).", "Together these used 4.5 vCPU-hours."]}}